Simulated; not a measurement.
{"formula": "Y4N2S3", "space_group": "Pnnm", "property": "point defect", "of": {"defect": "Cl on S's site", "site": ["S", "4g", 0.2974, 0.7972, 0]}, "method": {"name": "r²SCAN supercell at one k-point, searched from several starting structures in PBEsol, relaxed in VASP, given its energies by single points in our DFT code, corrected for its size, and set against HSE06's band edges", "program": "VASP 6.6.1 for the supercells' structures, with our DFT code for their energies, our DFT code for the band edges and the permittivity, and pydefect 0.10.1 for the correction", "known_error": "Twenty donors' levels were 0.15 eV from measured ones on average, but the seven deeper than 0.1 eV were 0.4 off and the worst 1.4; formation energies were 0.5 eV off for Schottky and Frenkel pairs, nearly all in halides, and a like calculation of neutral oxygen vacancies was 0.8 eV off. All those tests but the oxygen vacancies' had VASP's energies for the supercells, and not our DFT code's. The cells weren't relaxed again in our DFT code, which would usually change the energies only slightly."}, "notes": ["Charges from +1 to −1 were calculated, in a supercell of 72 atoms whose images lie 10.1 Å apart. There, at one mean-value k-point, away from Γ, VASP relaxed eleven defect structures with PBEsol, and then, with r²SCAN, the best at each charge that the defect held. A relaxation stops, often at its first step in the second functional, once it is predicted to gain under 4 meV more in the first or 8 meV in the second, and that gain is counted. One that runs out of steps may have up to 50 meV left. The size correction (after Kumagai and Oba) uses a static permittivity of 14.9 to 16.5 by axis. Of two sites it is on the one that is lowest at a charge of +1, by 0.17 eV in PBEsol. Its other charges were started only there, and on another site its levels may differ.", "Only the nearest neighbours are listed, so longer bonds may be left out.", "The remaining notes are on the crystal's structure and ground state.", "The gap in r²SCAN is typically 20 to 30% too narrow, by our tests."], "caution": "Some of these results are doubtful; see the notes after them.", "structure": {"cell": {"a": 6.567, "b": 14.654, "c": 3.807}, "sites": [["Y", "4g", 0.213, 0.4366, 0], ["Y", "4g", 0.2849, 0.1552, 0], ["N", "4g", 0.1231, 0.5835, 0], ["S", "2a", 0, 0, 0], ["S", "4g", 0.2974, 0.7972, 0]], "relaxed_in": "r²SCAN", "starting_structure": "a calculated one from the Materials Project"}, "values": {"host_band_gap_eV": 2.13, "stable_charges": [1, 0], "further_charges_may_be_stable": true, "transition_levels": [{"charges": "+1/0", "above_valence_band_eV": 2.08, "below_conduction_band_eV": 0.05, "kind": "shallow donor"}], "formation_energy_with_fermi_level_at_valence_band_top_eV": {"+1": -1.62, "0": 0.45}, "formation_energy_with_fermi_level_in_mid_gap_eV": -0.56, "growth_for_these_energies": {"favours_the_defect": "most", "chemical_potentials_from_elements_at_0_K_eV": {"Cl": -3.0, "S": -2.83}, "in_equilibrium_with": ["the phases into which the crystal would decompose, in its place", "solid YN from the Materials Project", "solid Y₃NS₃ (structure by analogy)", "solid Y₅S₆ from Alexandria", "solid Y₂NCl₃ from the Materials Project"]}}, "ground_state": {"method": "r²SCAN", "program": "our DFT code", "energy_above_hull_meV_per_atom": 42, "magnetic_order": "none"}, "notes_on_the_results": {"notes": ["Aligned by the mean electrostatic potential, HSE06's valence-band top lies 0.49 eV below r²SCAN's, and its conduction-band bottom 0.13 eV above r²SCAN's, whose gap is 1.51 eV with the supercell's settings. Unless it is said below, a deep level stays put while those edges move, so its depth changes by that edge's shift.", "The formation energies and levels are from single points in our DFT code with r²SCAN, at the same k-point, on the structures that VASP relaxed: the perfect cell's and the defect's at a charge of +1. The elements' energies are our DFT code's too, as the chemical potentials are. The structures, the spins, the orbitals that decide which states count and the band masses are VASP's. So are r²SCAN's own gap and band edges above.", "The level (+1/0) is shallow: no deeper state of its electron was found by a search that began in PBEsol, and a hydrogen-like model with a calculated band mass of 0.89 free-electron masses binds it by roughly 0.051 eV.", "At a charge of +1, it has 5 Y at 2.89 to 2.96 Å, 3 N at 3.30 Å and 1 S at 3.52 Å, where S had 5 Y at 2.79 to 2.87 Å, 3 N at 3.35 Å and 1 S at 3.56 Å.", "These energies put the crystal 20 meV per atom above its competing phases of other formulas, which is within the functional's error, so it is taken as level with them, which narrows the chemical potentials' range or fixes them.", "At a charge of −1 the extra electrons spread widely from each of the search's usual starting structures that settled in PBEsol, whose conduction band lies too low. So four distorted starting structures were relaxed again at a k-point where that band lies 0.43 eV higher. None gave a settled structure with those electrons localised in the gap. A DX centre isn't ruled out.", "Cl₂ and N₂ are taken as no richer than at 1000 K and 1 bar, and all else is at 0 K. With the Fermi level less than 1.62 eV above the valence-band top its energy is below zero, so it would form until it had pushed the Fermi level back.", "The remaining notes are on the crystal's structure and ground state.", "The crystal lies 42 meV per atom above another structure of this formula, one from the Materials Project in space group C2/m."]}, "run_times": {"this_property": ["Our DFT code, r²SCAN single point (18 atoms, 24 k-points): 20 s on 4 vCPUs (Intel Xeon).", "Our DFT code, HSE06 single point with band energies (18 atoms, 40 k-points, bands at 3 k-points): 3.3 min on 16 vCPUs (Intel Xeon).", "Our DFT code, r²SCAN single point with band energies (18 atoms, 64 k-points, bands at 4 k-points): 29 s on 4 vCPUs (Intel Xeon).", "Our DFT code, r²SCAN DFPT Γ-point phonons, permittivity and Born charges with their ground state (18 atoms, 40 k-points, further k-points of its own for the field's response): 53 s on 16 vCPUs (Intel Xeon).", "pydefect, finite-size charge corrections, 11 runs: 2 s each on 4 vCPUs (AMD EPYC), summing to 22 s.", "Our DFT code, r²SCAN single point, 2 runs (72 atoms, 1 k-point): 24 s (charged cell) and 62 s on 4 vCPUs (Intel Xeon).", "Its runs, timed or not, include those on the perfect crystal, and any on an element, but not those behind its hull of competing phases."]}}